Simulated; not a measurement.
{"step": "a step that breaks Ga28–H271, Zn46–O77, Zn49–O88, O82–Al176 and O93–H272 and forms Ga28–H272, Zn46–O136, Zn49–O80, O82–Al149, Al148–H271, Al165–O222 and Al177–H272, which the search gave in place of the O vacancy + H₂ → 2 H on its cations", "site": "a vacancy of O", "place": "0.4 Å into the amorphous Al₂O₃ from interface 2, amorphous InGa₃Zn₂O₈ over amorphous Al₂O₃", "stack": "amorphous Al₂O₃ on amorphous InGa₃Zn₂O₈", "model": "The clean cell has 270 atoms and is 11.0 × 11.0 Å in the plane. It repeats 14 Å of amorphous InGa₃Zn₂O₈ and 11 Å of amorphous Al₂O₃, with no vacuum. The periodic stack has 14 Å of amorphous InGa₃Zn₂O₈ and 11 Å of amorphous Al₂O₃, with two abrupt interfaces and no hydrogen. Both glasses were melted and quenched together, with walls to keep their cations from mixing, on the learned potential NEP89, and then annealed on the learned potential PET-MAD, while a restraint kept the layers from polarising along the normal. This one was chosen from 8 that r²SCAN relaxed, by their energies, gaps, built-in fields and odd coordinations. It was quenched as InGaZnO₄, and Ga then replaced half of the In, evenly in depth and on the sites with fewer neighbours. r²SCAN aged it by keeping whichever of 1022 local disturbances lowered it, and relaxed its atoms and its period at a fixed area. The glass rearranged on that replacement, with atoms moving by up to 2.2 Å, so a site may have other neighbours than in the InGaZnO₄ stack. It is one model of many possible local structures.", "method": "Plane-wave PAW DFT in our DFT code, with waves that fade out about a cutoff of 510 eV and end at 561, the one k-point (¼, ¼, ¼) and 0.01 eV of Gaussian smearing. A model of springs sketched routes for this step, with its possible partners and the sides from which they meet. PET-MAD and another learned potential followed those, and proposed 2 routes. The meta-GGA r²SCAN took a single point at each one's top, and relaxed the ends of each, with all atoms free in a fixed lattice. It ran a climbing-image nudged elastic band of five inner images on 2 of them, and the one with about the lowest top is given, with a preference for the named bonds and for low ends. The values in the screened hybrid HSE06, the double range-separated hybrid HISS, r²SCAN+rVV10 and the GGA RPBE are single points on r²SCAN's structures. The periodic images of each stage's fitted dipole are removed by this study's own model of layered dielectrics. Every functional's start, top and end were solved with a search for lower electronic states. This is one step at one site of one model, and another mechanism can be lower. The energies have no vibrations, tunnelling or temperature.", "known_errors": "Against 10 measured activation energies of H₂'s reaction with dangling bonds and of the H's loss, with zero-point terms, HSE06 was 0.35 eV off on average (16% of their size). That missed our marks, but beat predicting no change between like cases. The others' mean misses were: HISS 0.36 eV (17%), r²SCAN 0.39 eV (18%). At the Si and Ge of a channel, its barriers counted from H₂ in the gas were on average 0.33 eV too low (21%), and its energies to free an H atom 0.48 eV too high (18%). Some of the measured barriers count from H₂ dissolved in the oxide, which could move that first error by 0.1 eV (6%) either way. Those are all in Si, SiGe, SiC or SiO₂, and no other material's, passivant's or step's energy was checked. In 162 cases drawn at random, a wider search from another seed found a top over 0.1 eV lower in r²SCAN for 11, by up to 1.05 eV (65% of its barrier). In 124 cases, VASP's r²SCAN barrier on the same structures differed by 0.01 eV on average (0.9%). A site alone was relaxed once from the clean stack's structure, with no search for lower forms. ", "notes": ["The path was begun for the named step, so a more direct one between these ends can be much lower.", "In r²SCAN the step between the relaxed ends differs from its name, as O93–H272 also breaks and H271–H272 is parted at both ends.", "The hybrids' values are single points on r²SCAN's path.", "In HSE06, HISS, r²SCAN, r²SCAN+rVV10 and RPBE the start has two electrons in the stack's own bands, or on atoms further from the site. Its energy then may depend on this thin cell, so no barrier or reaction energy uses it.", "In HSE06, HISS, r²SCAN, r²SCAN+rVV10 and RPBE the top has an electron in the stack's own bands, or on atoms further from the site. Its energy then may depend on this thin cell, so no barrier or reaction energy uses it."], "conventions": "The reaction energy is the end's less the start's. Each is this route's own local minimum, with the reactants or the products side by side, and their lowest form can lie well under it. Atoms keep their numbers in the clean stack, but for added ones and the site's own H, which follow those, and z runs across the layers. Each near atom is given in one periodic image, so a bond may cross the cell's edge. An IAO charge is an atom's charge in our DFT code's intrinsic atomic orbitals.", "bonds_in_r²SCAN": {"broken": ["Ga28–H271", "Zn46–O77", "Zn49–O88", "O82–Al176", "O93–H272"], "formed": ["Ga28–H272", "Zn46–O136", "Zn49–O80", "O82–Al149", "Al148–H271", "Al165–O222", "Al177–H272"]}, "eV over the neutral site alone and H₂ in the gas": {"end": {"HSE06": 0.0, "HISS": -0.13, "r²SCAN": -0.12, "r²SCAN+rVV10": -0.23, "RPBE": 0.35}}, "paths": {"r²SCAN": {"distance_along_it_angstrom": [0.0, 1.33, 2.67, 3.67, 5.08, 6.37, 7.59], "uncorrected_energy_eV": [0.0, 0.43, 1.45, 1.58, 2.29, 0.67, 0.51], "lengths_angstrom": {"In26–H271": [2.7, 2.74, 2.74, 2.6, 2.64, 2.52, 2.51], "Ga28–H271": [1.86, 2.16, 2.65, 3.14, 2.99, 3.22, 3.13], "Ga28–H272": [3.16, 2.84, 2.61, 2.4, 2.2, 1.52, 1.59], "Zn46–O77": [2.14, 2.14, 2.11, 2.12, 2.34, 2.56, 2.61], "Zn46–O136": [2.63, 2.69, 2.74, 2.67, 2.31, 2.16, 2.2], "Zn49–O80": [2.58, 2.5, 2.5, 2.5, 2.22, 2.11, 2.08], "Zn49–O88": [2.1, 2.13, 2.13, 2.13, 2.36, 2.44, 2.45], "O82–Al149": [2.66, 2.62, 2.64, 2.64, 2.61, 2.52, 2.1], "O82–Al176": [2.09, 2.12, 2.1, 2.09, 2.09, 2.18, 2.56], "O93–H272": [0.97, 0.99, 2.07, 2.73, 2.85, 3.11, 2.65], "Al148–H271": [2.62, 2.83, 2.6, 2.76, 2.42, 1.76, 1.66], "Al165–O222": [2.7, 2.3, 2.22, 2.43, 2.42, 2.11, 2.08], "Al177–H271": [1.67, 1.65, 1.93, 1.92, 1.85, 1.76, 1.85], "Al177–H272": [2.6, 2.37, 1.98, 2.01, 2.0, 1.91, 1.72], "H271–H272": [2.2, 1.58, 0.77, 0.76, 0.8, 1.84, 1.97]}}}, "hydrogen's_vibrations_in_r²SCAN": {"moving_atoms_with_all_others_held": ["H271", "H272"], "harmonic_modes_per_cm": {"start": [765, 864, 913, 951, 1702, 3495], "top": [278, 447, 757, 810, 1285, 3245], "end": [739, 851, 1019, 1117, 1652, 2071]}, "note": "The top's unstable mode needs atoms that are held here, so it isn't among these, and the top's zero-point term keeps a mode too many.", "zero_point_energy_to_add_eV": {"barrier": {"H": -0.116, "D": -0.082}, "reverse_barrier": {"H": -0.039, "D": -0.027}, "reaction_energy": {"H": -0.077, "D": -0.054}}}, "electrons_in_HSE06": {"gap of amorphous InGa₃Zn₂O₈, eV": 2.86, "start": {"iao_charges": {"H271": -0.27, "H272": 0.36, "Al177": 1.24, "Al148": 1.31, "Ga28": 1.01, "In26": 1.2}}, "top": {"iao_charges": {"H271": 0.04, "H272": 0.03, "Al177": 1.38, "Al148": 1.29, "Ga28": 0.72, "In26": 1.18}, "hirshfeld_spins": {"Ga28": 0.33, "O114": 0.07, "O76": 0.07, "O94": 0.07}}, "end": {"iao_charges": {"H271": -0.27, "H272": -0.23, "Al177": 1.25, "Al148": 1.18, "Ga28": 0.98, "In26": 1.21}, "localised orbitals over the valence edge of amorphous InGa₃Zn₂O₈": [{"eV": 0.59, "spin": "both", "filling": 1.0, "largest_shares": {"H271": 0.24, "H272": 0.16, "O197": 0.1, "O222": 0.06}}]}}, "ends_in_r²SCAN": {"start": [{"atom": "H271", "bonds_angstrom": {"Al177": 1.67, "Ga28": 1.864}, "bond_angles_degrees": [130.5]}, {"atom": "H272", "bonds_angstrom": {"O93": 0.973}}, {"atom": "Al177", "bonds_angstrom": {"H271": 1.67, "O222": 1.69, "O267": 1.757, "O194": 1.792}, "bond_angles_degrees": [96.9, 104.6, 106.4, 107.9, 108.6, 128.0]}, {"atom": "Al148", "bonds_angstrom": {"O209": 1.785, "O197": 1.786, "O80": 1.813, "O94": 1.881}, "bond_angles_degrees": [84.3, 89.9, 97.9, 102.8, 146.9, 151.0]}, {"atom": "Ga28", "bonds_angstrom": {"H271": 1.864, "O114": 1.873, "O76": 1.917, "O77": 1.934, "O94": 1.967}}, {"atom": "In26", "bonds_angstrom": {"O80": 2.081, "O69": 2.125, "O198": 2.129, "O76": 2.218, "O87": 2.344, "O93": 2.451}}], "end": [{"atom": "H271", "bonds_angstrom": {"Al148": 1.665, "Al177": 1.854}, "bond_angles_degrees": [129.6]}, {"atom": "H272", "bonds_angstrom": {"Ga28": 1.594, "Al177": 1.724}, "bond_angles_degrees": [144.1]}, {"atom": "Al177", "bonds_angstrom": {"H272": 1.724, "O222": 1.741, "O267": 1.803, "O194": 1.806, "H271": 1.854}}, {"atom": "Al148", "bonds_angstrom": {"H271": 1.665, "O209": 1.817, "O197": 1.817, "O94": 1.934, "O80": 1.954}}, {"atom": "Ga28", "bonds_angstrom": {"H272": 1.594, "O77": 1.892, "O114": 1.934, "O76": 1.989, "O94": 2.058}}, {"atom": "In26", "bonds_angstrom": {"O80": 2.127, "O69": 2.144, "O93": 2.162, "O198": 2.174, "O76": 2.251}}]}, "near_atoms_in_r²SCAN_angstrom": {"start": {"H272": [-1.45, -1.6, 0.68], "H271": [-0.11, 0.03, 0.08], "Al177": [-0.73, -0.27, -1.43], "Ga28": [-0.54, 1.35, 1.33], "Al148": [2.37, 0.84, -0.2], "O94": [1.15, 2.04, 0.59], "In26": [1.15, -1.61, 1.82], "O194": [-2.37, -0.76, -0.9], "O80": [2.47, -0.08, 1.36], "O222": [0.08, -1.66, -1.96], "O76": [-0.21, -0.04, 2.61], "O267": [-0.93, 1.26, -2.28], "O93": [-1.16, -2.27, 1.33], "O197": [1.81, 0.99, -1.89], "O114": [-2.22, 1.58, 0.54], "O69": [1.85, -2.65, 0.11], "Al152": [0.62, 2.35, -2.4], "Al181": [-3.41, 0.38, 0.08], "Zn49": [2.29, 2.32, 2.3], "Zn48": [-1.77, -1.36, 3.24], "O77": [-1.16, 2.78, 2.48], "O209": [4.08, 0.36, -0.39], "Al162": [1.09, -1.98, -3.36], "Ga9": [-1.77, -4.06, 0.47], "Al160": [-3.41, -2.08, -1.57], "Al158": [-2.43, 1.73, -3.12], "Ga32": [4.44, -0.44, 1.3], "O87": [1.83, -1.13, 4.01], "Zn46": [-2.62, 3.49, 1.08], "O88": [1.2, 4.09, 2.08], "O89": [-3.4, -3.26, -0.19], "O198": [1.76, -3.45, 2.71], "Al165": [-1.23, -3.81, -2.93], "O120": [3.03, 3.67, -0.29], "O136": [-4.91, 4.05, -0.08], "Al176": [2.17, -3.47, -6.75], "O82": [1.78, -3.54, -8.8], "Al149": [0.95, -3.77, -11.32]}, "top, those over 0.1 Å from the start": {"H272": [0.0, 0.0, 0.0], "H271": [0.36, -0.56, -0.45], "Al177": [-0.96, -0.33, -1.73], "Ga28": [-0.82, 1.35, 1.52], "Al148": [2.38, 0.76, -0.29], "O94": [1.43, 2.11, 0.36], "In26": [1.0, -1.68, 1.85], "O194": [-2.47, -0.71, -0.96], "O222": [-0.11, -1.7, -2.18], "O76": [-0.27, -0.07, 2.77], "O93": [-1.07, -2.22, 1.43], "O197": [1.82, 0.93, -1.98], "O114": [-2.51, 1.62, 0.71], "Al181": [-3.51, 0.35, 0.09], "Zn49": [2.18, 1.94, 2.19], "Zn48": [-1.81, -1.41, 3.13], "O77": [-1.3, 2.84, 2.6], "O209": [4.05, 0.24, -0.38], "Ga9": [-1.68, -3.79, 0.58], "Ga32": [4.37, -0.52, 1.33], "Zn46": [-2.9, 3.53, 1.04], "O120": [3.16, 3.93, -0.3]}, "end, those over 0.1 Å from the start": {"H272": [-0.74, 0.09, 0.34], "H271": [0.9, -0.57, -0.53], "Al177": [-0.76, -0.34, -1.33], "Ga28": [-0.73, 1.32, 1.35], "Al148": [2.12, 0.54, -0.29], "O94": [1.07, 1.92, 0.57], "In26": [0.98, -1.68, 1.71], "O194": [-2.5, -0.66, -0.96], "O80": [2.42, -0.13, 1.52], "O222": [-0.31, -1.78, -2.2], "O93": [-1.08, -2.29, 1.45], "O197": [1.89, 1.12, -2.0], "O114": [-2.52, 1.67, 0.71], "O69": [1.87, -2.76, 0.09], "Al181": [-3.53, 0.39, 0.07], "Zn49": [2.25, 1.82, 2.22], "Zn48": [-1.76, -1.41, 3.1], "O77": [-1.16, 2.69, 2.58], "O209": [3.89, 0.15, -0.36], "Al162": [1.01, -1.95, -3.41], "Ga9": [-1.71, -3.88, 0.59], "Ga32": [4.36, -0.51, 1.36], "O87": [1.83, -1.17, 4.17], "Zn46": [-3.02, 3.5, 0.93], "Al165": [-1.14, -3.58, -2.83], "Al176": [2.19, -3.47, -6.63], "O82": [1.76, -3.51, -9.15], "Al149": [1.08, -3.75, -11.13]}}, "other_routes_in_r²SCAN": ["It came to the given one's energies again."], "run_times": ["r²SCAN relaxation in our DFT code (270 atoms): 85 s on 16 vCPUs (AMD EPYC).", "r²SCAN single point with a search for lower states in our DFT code, 6 runs (269 to 271 atoms): 137 to 2,021 s each on 16 vCPUs (AMD EPYC, Intel Xeon).", "sketches of the reaction's routes from a model of springs: 4 s on 2 vCPUs (AMD EPYC).", "searches for saddles and their ends with a learned potential, and not DFT (271 atoms): 73 s on one shared H100.", "r²SCAN single point in our DFT code, 2 runs (271 atoms): 72 to 83 s each on 16 vCPUs (AMD EPYC).", "r²SCAN relaxation of a reaction's end in our DFT code, 5 runs (269 to 271 atoms): 100 to 353 s each on 16 vCPUs (AMD EPYC, Intel Xeon).", "search of the reaction's routes with the learned potential PET-MAD (271 atoms): 2,021 s on 16 vCPUs (AMD EPYC).", "r²SCAN elastic band in our DFT code, 2 runs (271 atoms): 2,427 to 3,534 s each on 16 vCPUs (AMD EPYC, Intel Xeon).", "HSE06 single point with a search for lower states in our DFT code, 5 runs (269 to 271 atoms): 43 to 104 s each on one H200.", "HSE06 single point with a search for lower states in our DFT code (270 atoms): 1,228 s on 32 vCPUs (Intel Xeon).", "HISS single point with a search for lower states in our DFT code, 6 runs (269 to 271 atoms): 55 to 128 s each on one H200.", "RPBE single point with a search for lower states in our DFT code, 6 runs (269 to 271 atoms): 113 to 355 s each on 16 vCPUs (AMD EPYC).", "r²SCAN+rVV10 single point with a search for lower states in our DFT code, 6 runs (269 to 271 atoms): 158 to 1,438 s each on 16 vCPUs (AMD EPYC, Intel Xeon).", "r²SCAN displacements of hydrogen in our DFT code, 3 runs (271 atoms): 324 to 550 s each on 16 vCPUs (AMD EPYC, Intel Xeon)."]}